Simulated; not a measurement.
{"formula": "TiIrPdAl", "space_group": "I-4m2", "property": "Bader charges", "method": {"name": "r²SCAN, with Bader's analysis of the density", "program": "our DFT code", "known_error": "In our tests on over 100 crystals, our DFT code's and VASP's mean charges of an element differed by 0.01 e in the median, and by about 0.3 e at most, in perchlorates, where our DFT code's match a calculation with all the electrons."}, "notes": ["A Bader charge is not an oxidation state: in a salt it's usually smaller, and in an alloy it also counts how the atoms share the space.", "Our own script averages the atoms' charges, and gives any maximum of the density on a bond between two like atoms of a non-metal or metalloid to those atoms.", "Electrons between the atoms, as in an electride, count as an atom's unless the density has a maximum there.", "The values leave out spin–orbit coupling."], "structure": {"cell": {"a": 4.042, "c": 7.1}, "sites": [["Ti", "2a", 0, 0, 0], ["Ir", "2c", 0, 0.5, 0.25], ["Pd", "2d", 0, 0.5, 0.75], ["Al", "2b", 0, 0, 0.5]], "relaxed_in": "r²SCAN", "starting_structure": "a calculated one from the Alexandria database"}, "values": {"mean_charges_e": {"Ti": 1.53, "Ir": -2.27, "Pd": -1.09, "Al": 1.83}, "mean_basin_volumes_Å3": {"Ti": 9.1, "Ir": 24.2, "Pd": 18.3, "Al": 6.3}}, "ground_state": {"method": "r²SCAN", "program": "our DFT code", "energy_above_hull_meV_per_atom": 27, "magnetic_order": "none"}, "run_times": {"this_property": ["Our DFT code, r²SCAN single point with Bader charges (4 atoms, 3,888 k-points): 27 s on 4 vCPUs (AMD EPYC)."]}}